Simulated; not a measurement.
{"formula": "AsTeS2", "space_group": "P1", "property": "surface energy and band edges", "of": {"face": "(1 1 0)", "terminations": ["half a plane of S, with S at 0.67 Å and S at 1.17 Å beneath it as cut", "half a plane of S, with Te at 1.27 Å beneath it as cut"]}, "method": {"name": "r²SCAN+rVV10 on a slab, with HSE06 for the band edges that are marked so", "program": "dft", "known_error": "We haven't tested such a face's values against measurement."}, "notes": ["Layers, chains or molecules can stay where the learned potential left them, with forces under the limit, so the outer atoms' moves are unsure.", "The cut leaves half of one plane on each side, and a face that ends in a whole plane can have very different values.", "The cut breaks 1.7 As–S (2.28 to 2.29 Å) bonds per nm², for the two new faces together.", "The slab's two sides differ, so its energy and stress are their means, and any pair of numbers is in the order of the terminations.", "The slab is bare and stoichiometric. A learned potential (PET-OMat) chose its cut and starting positions, from which r²SCAN+rVV10 relaxed it, with its middle held. A reconstruction may have been missed.", "The values leave out spin–orbit coupling.", "The remaining notes are on the crystal's structure and ground state.", "Without spin–orbit coupling, a narrow gap in r²SCAN+rVV10 of a compound of Sb, Te, Hg or Tl can be too wide as well as too narrow."], "caution": "Some of these results are doubtful; see the notes after them.", "structure": {"cell": {"a": 4.69, "b": 5.939, "c": 8.719, "alpha": 89.66, "beta": 103.19, "gamma": 80.17}, "sites": [["As", "1a", 0, 0, 0], ["As", "1a", 0.5466, 0.5729, 0.9032], ["Te", "1a", 0.1505, 0.0388, 0.4336], ["Te", "1a", 0.3268, 0.5675, 0.4662], ["S", "1a", 0.1591, 0.5255, 0.7042], ["S", "1a", 0.2487, 0.6364, 0.0786], ["S", "1a", 0.58, 0.9339, 0.8266], ["S", "1a", 0.7599, 0.0536, 0.1997]], "relaxed_in": "r²SCAN+rVV10", "starting_structure": "a calculated one from the Alexandria database", "slab": {"atoms": 80, "thickness_A": 19.6, "surface_cell": {"a": 8.72, "b": 13.82, "gamma": 99.2}}}, "values": {"mean_surface_energy_J_per_m2": 0.27, "ionisation_energy_eV": null, "electron_affinity_eV": null, "mean_tensile_surface_stress_averaged_over_directions_N_per_m": 0.1, "outer_atoms_move_out_from_slab_middle_A": [{"S": -0.55}, {"S": -0.07}]}, "ground_state": {"method": "r²SCAN+rVV10", "program": "dft", "energy_above_hull_meV_per_atom": 63, "magnetic_order": "none"}, "notes_on_the_results": {"notes": ["Once relaxed, the slab seems to have an electric field inside, which tilts its levels from one face to the other. So its levels are unreliable, and aren't given as values.", "Relaxing forms new As–S bonds of 2.26 Å in place of severed ones.", "It moves S atoms by up to 1.9 Å, so the values are of a face that has rearranged, and may no longer end as it was cut.", "The slab has a gap of at most 0.2 eV, because its faces have states of their own or charge passes between them. Moments or a larger reconstruction could widen the gap and lower the energy.", "The remaining notes are on the crystal's structure and ground state.", "The crystal's relaxation moved far from the starting structure.", "Started from a learned potential's guess instead, DFT relaxes the crystal into another form, with space group P1 and 29.14 Å³ per atom, which is 13 meV per atom lower, and which the energy above the hull doesn't count."]}, "run_times": {"this_property": ["The learned potential PET-OMat, first guess at the structure, which DFT may not use (8 atoms): 16 s on 4 vCPUs (AMD EPYC).", "The learned potential PET-OMat, screening and relaxations of candidate slabs, 3 runs (at most 128 atoms): from 66 s (1 face) to 4.7 min (15 faces) on 16 vCPUs (AMD EPYC), summing to 7.1 min.", "r²SCAN+rVV10 single point, 25 runs: from 7 s (16 atoms, 3×3×3 k-mesh) to 4.0 min (80 atoms, 28 k-points, cell with vacuum) on 16 vCPUs (AMD EPYC), summing to 24 min.", "r²SCAN+rVV10 single point, 3 runs: from 13 s (8 atoms, 63 k-points) to 22 s (24 atoms, 6 k-points, cell with vacuum) on 4 vCPUs (AMD EPYC), summing to 52 s.", "r²SCAN+rVV10 relaxation in a fixed cell, 7 runs (cell with vacuum): from 24 s (32 atoms, 8 k-points, 4 steps) to 3.5 min (80 atoms, 6 k-points, 10 steps) on 16 vCPUs (AMD EPYC), summing to 10 min.", "r²SCAN+rVV10 single point with band energies, 3 runs (cell with vacuum): from 59 s (48 atoms, 9 k-points, bands at 20 k-points) to 4.0 min (80 atoms, 12 k-points, bands at 17 k-points) on 16 vCPUs (AMD EPYC), summing to 6.0 min.", "r²SCAN+rVV10 single point with band energies, 2 runs (8 atoms, bands at 1 k-point): 11 s (32 k-points) and 17 s (72 k-points) on 4 vCPUs (AMD EPYC).", "HSE06 single point with band energies (8 atoms, 72 k-points, bands at 4 k-points): 39 s on 16 vCPUs (AMD EPYC).", "HSE06 single point, 2 runs (cell with vacuum): 49 s (24 atoms, 6 k-points) and 2.5 min (48 atoms, 4 k-points) on 16 vCPUs.", "Together these used 14 vCPU-hours.", "These runs were for 5 cuts of its faces together."]}}